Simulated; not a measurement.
{"formula": "KTl3In2Cl6", "space_group": "C2/m", "property": "spin–orbit splittings at the band edges", "method": {"name": "r²SCAN with spin–orbit coupling", "program": "dft", "known_error": "In our tests on 11 semiconductors with no atom heavier than tellurium, r²SCAN's split-off energies were typically 5% under the measured ones (in Carrier and Wei, arXiv:cond-mat/0403409), while its gaps are usually too narrow, and its spin splittings have had only one test against measurement (Sakano et al., arXiv:1205.3005)."}, "notes": ["The bands, and so the gap, were made self-consistent with spin–orbit coupling, with no atom moved.", "The crystal has an inversion, which with time reversal keeps every level twofold, so no band's spins are split.", "Coordinates of k are in the reciprocal axes of the conventional cell.", "The remaining notes are on the crystal's structure and ground state.", "Without spin–orbit coupling, the gap in r²SCAN+rVV10 of a halide of Tl or Pb is typically about 10% too narrow.", "With spin–orbit coupling a gap in r²SCAN+rVV10 is usually too narrow, so it needn't be nearer the real one than the gap without."], "values": {"r²SCAN_gap_without_the_coupling_eV": 2.41, "r²SCAN_gap_with_the_coupling_eV": 2.28, "valence_top_at": "zone-boundary point k = (0, 1, 0)", "conduction_bottom_at": "zone-boundary point k = (0.5, 0.5, −0.5)", "valence_spin_splitting_meV": 0, "valence_spin_splitting_coefficient_α_eV_Å": 0, "conduction_spin_splitting_meV": 0, "conduction_spin_splitting_coefficient_α_eV_Å": 0}, "structure": {"cell": {"a": 7.792, "b": 13.376, "c": 7.713, "beta": 109.25}, "sites": [["K", "2a", 0, 0, 0], ["Tl", "2d", 0, 0.5, 0.5], ["Tl", "4h", 0, 0.1694, 0.5], ["In", "4g", 0, 0.3343, 0], ["Cl", "4i", 0.239, 0, 0.7461], ["Cl", "8j", 0.2418, 0.1639, 0.2394]], "relaxed_in": "r²SCAN+rVV10", "starting_structure": "a calculated one from the Alexandria database"}, "ground_state": {"method": "r²SCAN+rVV10", "program": "dft", "energy_above_hull_meV_per_atom": 67, "magnetic_order": "none"}, "notes_on_the_results": {"notes": ["Without the coupling, neither edge is a threefold level that lies clear of the other bands, so no split-off energy is given."]}, "run_times": {"this_property": ["r²SCAN single point (12 atoms, 3×3×3 k-mesh): 10 s on 4 vCPUs (Intel Xeon).", "r²SCAN single point (12 atoms, 5×5×5 k-mesh): 9 s on 16 vCPUs (Intel Xeon).", "r²SCAN single point with band energies (12 atoms, 3×3×3 k-mesh, bands at 80 k-points): 10 s on 16 vCPUs (Intel Xeon).", "r²SCAN single point with band energies, 2 runs (12 atoms, 3×3×3 k-mesh): 20 s (bands at 30 k-points) and 22 s (bands at 41 k-points) on 4 vCPUs (Intel Xeon).", "r²SCAN+SOC single point with band energies (12 atoms, 3×3×3 k-mesh, with a search for the band edges over many further k-points): 8 s on 16 vCPUs (AMD EPYC).", "Together these used 11 vCPU-minutes."]}}